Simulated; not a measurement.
{"formula": "VW2Ir9", "space_group": "P4/mmm", "property": "relaxed structure and formation energy", "method": {"name": "r²SCAN", "program": "dft", "known_error": "On magnetic metals in our tests, it missed measured formation enthalpies by 0.08 eV per atom and volumes by 2% on average. Its competing phases and elements may have used any of our builds. Put on one zero, their energies agreed within 0.13 meV per atom in nine of ten, but about one magnetic run in fifty ended in another state."}, "notes": ["A learned potential took the relaxation's first steps, and DFT finished it. No distortion of lower symmetry was looked for, except any that an order of spins or orbitals brings, so the crystal may be unstable against one.", "The values with spin–orbit coupling rest on a further run, with no atom moved and the spins started along c. All the others leave it out.", "The hull is built from a list of measured and predicted phases of these elements, in the same method. Most of those were relaxed by a learned potential and then loosely by DFT, which in a few left the potential's cell as it was.", "In our tests the cohesive energies of 22 transition metals missed by 0.4 eV per atom on average, and a compound carries its elements' errors in proportion.", "The states at the Fermi level are averaged over about 0.1 eV.", "A label such as Ir1 counts that element's sites, in the structure's order.", "The formation energy is relative to bcc V, bcc W and fcc Ir.", "Our list of phases has no other structure of this formula, so none was compared.", "r²SCAN can give a metal moments that are too large, or that the real one lacks, and can choose the wrong order."], "caution": "Some of these results are doubtful; see the notes after them.", "structure": {"cell": {"a": 3.853, "c": 11.563}, "sites": [["V", "1a", 0, 0, 0], ["W", "2g", 0, 0, 0.3291], ["Ir", "1c", 0.5, 0.5, 0], ["Ir", "2e", 0, 0.5, 0.5], ["Ir", "2h", 0.5, 0.5, 0.3335], ["Ir", "4i", 0, 0.5, 0.1668]], "relaxed_in": "r²SCAN", "before_relaxation": {"source": "a calculated one from the Alexandria database", "space_group": "P4/mmm", "cell": {"a": 3.881, "c": 11.632}, "sites": [["V", "1a", 0, 0, 0], ["W", "2g", 0, 0, 0.3296], ["Ir", "1c", 0.5, 0.5, 0], ["Ir", "2e", 0, 0.5, 0.5], ["Ir", "2h", 0.5, 0.5, 0.3331], ["Ir", "4i", 0, 0.5, 0.165]]}}, "values": {"formation_energy_eV_per_atom": -0.384, "energy_above_hull_meV_per_atom": 45, "cohesive_energy_eV_per_atom": 7.44, "band_gap_eV": 0.0, "states_at_fermi_level_per_eV_per_atom": 0.55, "unenhanced_sommerfeld_coefficient_mJ_per_K2_per_mol_of_atoms": 1.29, "density_g_per_cm3": 20.78, "volume_Å3_per_atom": 14.31, "magnetic_order": "ferromagnetic", "kind_of_order_is_decided_in_this_method": false, "net_moment_μB_per_formula_unit": 0.85, "formation_energy_with_spin_orbit_eV_per_atom": -0.378, "band_gap_with_spin_orbit_eV": 0.0, "states_at_fermi_level_with_spin_orbit_per_eV_per_atom": 0.54, "dimensions_of_bonding": 3, "is_polar": false, "nearest_neighbours_Å": {"W–Ir": 2.69, "Ir–Ir": 2.72, "V–Ir": 2.72}, "neighbours": {"V": "12 Ir (4 at 2.72 and 8 at 2.73 Å) [cuboctahedron]", "W": "12 Ir (4 at 2.69, 4 at 2.72 and 4 at 2.76 Å) [cuboctahedron]", "Ir1": "4 V at 2.72 Å and 8 Ir at 2.73 Å [cuboctahedron]", "Ir2": "8 Ir at 2.72 Å and 4 W at 2.76 Å [cuboctahedron]", "Ir3": "8 Ir at 2.72 Å and 4 W at 2.72 Å [cuboctahedron]", "Ir4": "2 W at 2.69 Å, 8 Ir (6 at 2.72 and 2 at 2.73 Å) and 2 V at 2.73 Å [cuboctahedron]"}, "shortest_distances_of_other_pairs_Å": {"V–W": 3.81, "V–V": 3.85, "W–W": 3.85}, "lowest_mixture_of_other_formulas": [{"formula": "WIr3", "space_group": "P6_3/mmc", "share_of_atoms": 0.667, "formation_energy_eV_per_atom": -0.367, "structure_is_from": "the Materials Project"}, {"formula": "VIr3", "space_group": "P6_3/mmc", "share_of_atoms": 0.333, "formation_energy_eV_per_atom": -0.554, "structure_is_from": "the Materials Project"}], "energy_above_that_mixture_meV_per_atom": 45}, "notes_on_the_results": {"notes": ["The VIr₃ in the mixture lies 19 meV per atom below a measured form, which is in space group Pm-3m (COD 1538096).", "The magnetic order is undecided, since the lowest states are too close to rank with confidence."]}, "run_times": {"relaxation_and_ground_state": ["The learned potential PET-OMat, first guess at the structure, which DFT may not use (12 atoms): 7 s on 4 vCPUs (AMD EPYC).", "r²SCAN single point, 7 runs (12 atoms): from 12 s (243 k-points, light settings) to 32 s (200 k-points, spin-polarised, light settings) on 4 vCPUs (Intel Xeon), summing to 2.5 min.", "r²SCAN single point, 6 runs (spin-polarised): from 7 s (12 atoms, 486 k-points) to 59 s (24 atoms, 324 k-points) on 16 vCPUs, summing to 2.2 min.", "r²SCAN relaxation, 4 runs: from 7 s (12 atoms, 648 k-points, 4 steps) to 66 s (24 atoms, 324 k-points, spin-polarised, 4 steps) on 16 vCPUs, summing to 1.9 min.", "r²SCAN single point, 2 runs (24 atoms, 128 k-points, spin-polarised, light settings): 1.9 to 4.3 min each on 16 vCPUs.", "r²SCAN single point (48 atoms, 50 k-points, spin-polarised, light settings): 25 min on 32 vCPUs (Intel Xeon).", "r²SCAN single point with band energies (12 atoms, 648 k-points, bands at 126 k-points, spin-polarised): 14 s on 16 vCPUs (AMD EPYC).", "r²SCAN single point with density of states (12 atoms, 128 k-points, 1,024-point k-mesh for the density of states, spin-polarised): 10 s on 16 vCPUs (AMD EPYC).", "r²SCAN+SOC single point with density of states (12 atoms, 128 k-points, 1,024-point k-mesh for the density of states): 48 s on 16 vCPUs (Intel Xeon).", "Together these used 17 vCPU-hours."]}}